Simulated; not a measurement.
{"formula": "Ba2FeInO6", "space_group": "Fm-3m", "property": "Bader charges", "method": {"name": "r²SCAN+U (U = 2.5 eV on Fe), with Bader's analysis of the density", "program": "our DFT code", "known_error": "In our tests on over 100 crystals, our DFT code's and VASP's mean charges of an element differed by 0.01 e in the median, and by about 0.3 e at most, in perchlorates, where our DFT code's match a calculation with all the electrons."}, "notes": ["A Bader charge is not an oxidation state: in a salt it's usually smaller, and in an alloy it also counts how the atoms share the space.", "Our own script averages the atoms' charges, and gives any maximum of the density on a bond between two like atoms of a non-metal or metalloid to those atoms.", "Electrons between the atoms, as in an electride, count as an atom's unless the density has a maximum there.", "The remaining notes are on the crystal's structure and ground state.", "r²SCAN+U can choose the wrong magnetic order, or give one to a crystal that really has none."], "caution": "The crystal's structure or ground state is in some doubt; see the notes after the results.", "values": {"mean_charges_e": {"Ba": 1.59, "Fe": 1.99, "In": 1.97, "O": -1.19}, "mean_basin_volumes_Å3": {"Ba": 21.0, "Fe": 6.5, "In": 10.9, "O": 12.3}}, "structure": {"cell": {"a": 8.113}, "sites": [["Ba", "8c", 0.25, 0.25, 0.25], ["Fe", "4a", 0, 0, 0], ["In", "4b", 0.5, 0.5, 0.5], ["O", "24e", 0.235, 0, 0]], "relaxed_in": "r²SCAN+U (U = 2.5 eV on Fe)", "starting_structure": "a calculated one from the Alexandria database"}, "ground_state": {"method": "r²SCAN+U", "program": "our DFT code", "energy_above_hull_meV_per_atom": 45, "magnetic_order": "ferromagnetic"}, "notes_on_the_results": {"notes": ["The remaining notes are on the crystal's structure and ground state.", "The crystal comes out as a metal with its U, which suits insulators: a U favours moments, and an order of charges or orbitals that would open a gap can be missed."]}, "run_times": {"this_property": ["Our DFT code, r²SCAN+U single point with Bader charges (10 atoms, 1,024 k-points, spin-polarised): 39 s on 4 vCPUs (AMD EPYC)."]}}